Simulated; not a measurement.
{"formula": "NbFeP", "space_group": "Pnma", "property": "pair of antisites", "of": {"defect": "Fe and Nb on each other's sites", "charge": 0}, "method": {"name": "r²SCAN supercell, relaxed in a fixed cell", "program": "dft", "known_error": "It wasn't checked against measurement; in our tests larger cells changed it by up to 0.52 eV, and may change it by more where the two atoms aren't neighbours or leave their sites."}, "values": {"energy_to_exchange_two_nearby_atoms_eV": null}, "structure": {"cell": {"a": 6.12, "b": 3.577, "c": 6.892}, "sites": [["Nb", "4c", 0.0201, 0.25, 0.1774], ["Fe", "4c", 0.1407, 0.25, 0.5628], ["P", "4c", 0.2792, 0.25, 0.8828]], "relaxed_in": "r²SCAN", "starting_structure": "a calculated one from the Materials Project"}, "ground_state": {"method": "r²SCAN", "program": "dft", "energy_above_hull_meV_per_atom": 0, "magnetic_order": "none"}, "notes_on_the_results": {"notes": ["Its energy isn't settled. It changes the moments of atoms over 5.1 Å away by up to 0.4 μB, so either its own holes or electrons have settled far from it, or the whole supercell has turned magnetic. In a supercell of 72 atoms that repeats every 9.9 Å, the calculation gave 3.33 eV for the exchange of Fe–Nb (2.72 Å). The cell's net moment changed by 4.86 μB. A lone swap's energy in this crystal may be very different, so nothing here counts as a value. A learned potential (PET-OMat) gave DFT its first guess."]}, "run_times": {"this_property": ["The learned potential PET-OMat, relaxations of a supercell with an antisite pair (72 atoms, 3 defect positions): 59 s on 16 vCPUs (AMD EPYC).", "r²SCAN relaxation in a fixed cell, 7 runs (72 atoms, 18 k-points): from 63 s (5 steps) to 15 min (spin-polarised, 9 steps) on 16 vCPUs (AMD EPYC), summing to 34 min.", "r²SCAN single point, 9 runs: from 13 s (12 atoms, 960 k-points) to 22 min (72 atoms, 160 k-points, spin-polarised) on 16 vCPUs (AMD EPYC), summing to 75 min.", "r²SCAN single point (12 atoms, 108 k-points): 20 s on 4 vCPUs (AMD EPYC).", "Together these used 29 vCPU-hours.", "Its runs, timed or not, include those on the perfect crystal."]}}